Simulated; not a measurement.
{"formula": "Lu3AlO6", "space_group": "Cmc2_1", "property": "point defect", "of": {"defect": "F on O's site", "site": ["O", "8b", 0.1609, 0.0178, 0.2749]}, "method": {"name": "r²SCAN supercell at one k-point, searched from several starting structures in PBEsol, corrected for its size, and set against HSE06's band edges", "program": "VASP 6.6.1, with our DFT code for the band edges and the permittivity, and pydefect 0.10.1 for the correction"}, "notes": ["The remaining notes are on the crystal's structure and ground state.", "The gap in r²SCAN is typically 20 to 30% too narrow, by our tests."], "caution": "Some of these results are doubtful; see the notes after them.", "values": {"host_band_gap_eV": 5.79, "stable_charges": [1, 0], "further_charges_may_be_stable": true, "transition_levels": [{"charges": "+1/0", "above_valence_band_eV": null, "below_conduction_band_eV": null}], "formation_energy_with_fermi_level_at_valence_band_top_eV": {"+1": -3.73, "0": null, "-1": 7.21}, "formation_energy_with_fermi_level_in_mid_gap_eV": -0.84, "growth_for_these_energies": {"favours_the_defect": "most", "chemical_potentials_from_elements_at_0_K_eV": {"F": -5.56, "O": -5.53}, "in_equilibrium_with": ["the phases into which the crystal would decompose, in its place", "solid Lu₂O₃ from the Materials Project", "solid Lu₃Al₅O₁₂ from the Materials Project", "solid LuAl₃ from the Materials Project", "solid LuOF from the Materials Project"]}, "unpaired_electrons": {"+1": 0, "0": 1}}, "structure": {"cell": {"a": 8.642, "b": 10.806, "c": 5.269}, "sites": [["Lu", "4a", 0, 0.1023, 0], ["Lu", "8b", 0.192, 0.3947, 0.0486], ["Al", "4a", 0, 0.3049, 0.5818], ["O", "4a", 0, 0.2852, 0.2499], ["O", "4a", 0, 0.4572, 0.7091], ["O", "8b", 0.1553, 0.2367, 0.7508], ["O", "8b", 0.1609, 0.0178, 0.2749]], "relaxed_in": "r²SCAN", "starting_structure": "a calculated one from the Materials Project"}, "ground_state": {"method": "r²SCAN", "program": "our DFT code", "energy_above_hull_meV_per_atom": 30, "magnetic_order": "none"}, "notes_on_the_results": {"notes": ["Charges from +1 to −1 were calculated, in a supercell of 80 atoms whose images lie 10.1 Å apart. There, at one mean-value k-point, away from Γ, VASP relaxed 13 defect structures with PBEsol, and then, with r²SCAN, the best at each charge that the defect held. A relaxation stops, often at its first step in the second functional, once it is predicted to gain under 4 meV more in the first or 8 meV in the second, and that gain is counted. One that runs out of steps may have up to 50 meV left. The size correction (after Kumagai and Oba) uses a static permittivity of 12.8 to 13.6 by axis. Of three sites it is on the one that is lowest at a charge of +1, by 0.41 and 0.43 eV in PBEsol. Its other charges were started only there, and on another site its levels may differ. Of the four sites that O has, only three were calculated.", "Aligned by the mean electrostatic potential, HSE06's valence-band top lies 0.89 eV below r²SCAN's, and its conduction-band bottom 0.22 eV above r²SCAN's, whose gap is 4.67 eV with the supercell's settings. Unless it is said below, a deep level stays put while those edges move, so its depth changes by that edge's shift.", "It isn't known whether the defect can turn negative.", "At a charge of +1, it has 4 Lu at 2.23 to 2.41 Å and 2 O at 2.60 Å, where O had 4 Lu at 2.14 to 2.24 Å and 2 O at 2.66 Å. At a charge of 0 the defect has the localised electron. It is shared by two Lu, which close from 3.47 to 3.27 Å and hold 35% and 17% of its orbital.", "These energies put the crystal 30 meV per atom above its competing phases of other formulas, which is within the functional's error, so it is taken as level with them, which narrows the chemical potentials' range or fixes them.", "The following capture's numbers are only for information, and aren't settled, since the energy of one of its two charges isn't. At a charge of 0 the defect can capture a hole from the valence-band top, which frees 5.05 eV. The atoms then move, by 3.7 amu^½ Å in mass-weighted distance, and give 1.58 eV to phonons, so the emission peaks at 3.47 eV. Of that relaxation, 0.36 eV is the correction for the cell's size, mostly for the ions' polarisation beyond it. The motion and its forces are only those within the cell. By the forces that set off that motion, the phonons' mean energy is 58 meV, and so the Huang–Rhys factor is 27. That makes the band 0.71 eV wide at half its height in the cold, and 0.79 eV at 300 K. The two states' parabolas cross 1.9 eV up, which is the classical barrier to capture without light. Any error in HSE06's gap passes into these energies.", "Not every starting structure settled in the search for a distortion that traps an electron at a charge of +1, so a lower state at a charge of 0 may have been missed.", "At a charge of 0 the electron is loosely trapped. In our tests such ones came out up to 1.1 eV deeper than in HSE06, so that charge's energy and levels aren't settled.", "These numbers aren't settled, and are only for information. With the Fermi level at the valence-band top, the formation energy came out at 1.32 eV at a charge of 0. A localised carrier's energy is from an orbital of the distorted cell without it, and moves with its band edge from r²SCAN to HSE06. Counted from the valence-band top, the runs put the level (+1/0) at 5.05 eV.", "F₂ and O₂ are taken as no richer than at 1000 K and 1 bar, and all else is at 0 K. With the Fermi level less than 3.73 eV above the valence-band top its energy is below zero, so it would form until it had pushed the Fermi level back.", "Only the nearest neighbours are listed, so longer bonds may be left out. HSE06 often makes so wide a gap too narrow, by a few tenths of an eV or, in the widest, by over 2 eV, so levels may lie further from one edge or both than is given, and one just inside the true gap may be missed. The edges' error also passes into the formation energies of charged states, and of those with a shallow or localised carrier."], "on_the_method": {"known_error": "Twenty donors' levels were 0.15 eV from measured ones on average, but the seven deeper than 0.1 eV were 0.4 off and the worst 1.4; formation energies were 0.5 eV off for Schottky and Frenkel pairs, nearly all in halides, and a like calculation of neutral oxygen vacancies was 0.8 eV off."}}, "run_times": {"this_property": ["Our DFT code, r²SCAN single point (20 atoms, 48 k-points): 12 s on 4 vCPUs (AMD EPYC).", "Our DFT code, HSE06 single point with band energies (20 atoms, 36 k-points, bands at 1 k-point): 77 s on 16 vCPUs (AMD EPYC).", "Our DFT code, r²SCAN single point with band energies (20 atoms, 90 k-points, bands at 4 k-points): 28 s on 4 vCPUs (AMD EPYC).", "Our DFT code, r²SCAN DFPT Γ-point phonons, permittivity and Born charges with their ground state (20 atoms, 48 k-points, further k-points of its own for the field's response): 64 s on 16 vCPUs (AMD EPYC).", "pydefect, finite-size charge corrections, 18 runs: 2 to 4 s each on 4 vCPUs (AMD EPYC), summing to 52 s.", "Its runs, timed or not, include those on the perfect crystal, and any on an element, but not those behind its hull of competing phases."]}}